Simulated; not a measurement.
{"formula": "Y3Au4Ge2Si2", "space_group": "Immm", "property": "plasma frequency and Fermi velocity", "method": {"name": "r²SCAN", "program": "The DFT code and BoltzTraP2 26.3.1", "known_error": "In our tests on 28 metals, its plasma frequencies missed the measured ones by 13% in the median and were mostly too high, most of all in the magnets Fe and FeSn, at 1.7 and 2.6 times the measured."}, "notes": ["BoltzTraP2 interpolated the bands from 454 irreducible k-points. The sums over the Fermi surface are at 300 K, without spin–orbit coupling. The plasma frequency is Drude's, unscreened. All electrons are taken to have one mean free path λ, which isn't calculated. Correlations that make electrons heavier are left out."], "values": {"plasma_frequency_eV": 2.84, "rms_fermi_velocity_1e5_m_per_s": 5.99, "resistivity_times_mean_free_path_1e-16_ohm_m2": 40.1, "lowest_plasma_frequency_eV": 2.12, "highest_plasma_frequency_eV": 3.88, "resistivity_times_mean_free_path_along_best_axis_1e-16_ohm_m2": 24.1, "resistivity_times_mean_free_path_along_worst_axis_1e-16_ohm_m2": 68.6}, "structure": {"cell": {"a": 4.282, "b": 6.934, "c": 14.396}, "sites": [["Y", "2a", 0, 0, 0], ["Y", "4j", 0.5, 0, 0.3737], ["Au", "8l", 0, 0.2992, 0.3284], ["Ge", "4h", 0, 0.1857, 0.5], ["Si", "4i", 0, 0, 0.2163]], "relaxed_in": "r²SCAN", "starting_structure": "a calculated one from the Open Quantum Materials Database"}, "ground_state": {"method": "r²SCAN", "program": "dft", "energy_above_hull_meV_per_atom": 33, "magnetic_order": "none"}, "notes_on_the_results": {"notes": ["The plasma frequency is 3.88 eV along a, 2.15 along b and 2.12 along c, with a root mean square of 2.84. On their own k-mesh, these sums have 0.17 states per eV and atom at the Fermi level.", "The resistivity times λ is 24.1 × 10⁻¹⁶ Ω m² along a, 53.2 along b and 68.6 along c, with a harmonic mean of 40.1."]}, "run_times": {"this_property": ["r²SCAN single point with band energies, 5 runs (11 atoms, 240 k-points): from 14 s (bands at 77 k-points) to 25 s (bands at 320 k-points) on 16 vCPUs (AMD EPYC), summing to 95 s.", "BoltzTraP2, band interpolation and Boltzmann transport, 3 runs (11 atoms, 4 bands): from 3 s (77 irreducible k-points) to 5 s (454 irreducible k-points) on 4 vCPUs (AMD EPYC), summing to 13 s.", "Together these used 26 vCPU-minutes."]}}